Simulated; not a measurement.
{"formula": "MgAg3Zn4", "space_group": "Immm", "property": "Bader charges", "method": {"name": "r²SCAN, with Bader's analysis of the density", "program": "our DFT code", "known_error": "In our tests on over 100 crystals, our DFT code's and VASP's mean charges of an element differed by 0.01 e in the median, and by about 0.3 e at most, in perchlorates, where our DFT code's match a calculation with all the electrons."}, "notes": ["Sites are numbered by element in the order of the structure's list, and are given only where an element's atoms differ by 0.05 e or more.", "A Bader charge is not an oxidation state: in a salt it's usually smaller, and in an alloy it also counts how the atoms share the space.", "Our own script averages the atoms' charges, and gives any maximum of the density on a bond between two like atoms of a non-metal or metalloid to those atoms.", "Electrons between the atoms, as in an electride, count as an atom's unless the density has a maximum there."], "values": {"mean_charges_e": {"Mg": 1.58, "Ag": -0.6, "Zn": 0.05}, "charges_of_unlike_sites_e": {"Ag1": -0.75, "Ag2": -0.52, "Zn1": 0.11, "Zn2": 0.0}, "mean_basin_volumes_Å3": {"Mg": 5.9, "Ag": 20.4, "Zn": 14.7}}, "structure": {"cell": {"a": 3.931, "b": 4.001, "c": 16.019}, "sites": [["Mg", "2a", 0, 0, 0], ["Ag", "2c", 0.5, 0.5, 0], ["Ag", "4j", 0.5, 0, 0.1316], ["Zn", "4i", 0, 0, 0.2494], ["Zn", "4j", 0.5, 0, 0.3674]], "relaxed_in": "r²SCAN", "starting_structure": "a calculated one from the Alexandria database"}, "ground_state": {"method": "r²SCAN", "program": "our DFT code", "energy_above_hull_meV_per_atom": 35, "magnetic_order": "none"}, "run_times": {"this_property": ["Our DFT code, r²SCAN single point with Bader charges (8 atoms, 720 k-points): 35 s on 4 vCPUs (AMD EPYC)."]}}